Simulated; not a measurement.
{"material": "Pb(111) on LaOBr(001) (matlockite structure)", "family": "metal films on oxides and halides", "design": {"metal": "Pb(111)", "substrate": "LaOBr(001)"}, "interface": "Pb(111) on LaOBr(001) (matlockite structure)", "metal_structure": "fcc", "model": "A clean film on a clean face, at 0 K. It is strained to a common cell with at least six of its atoms to a layer, and never to a smaller one or a multiple of that, even where the two lattices match, so it usually meets the face at many different sites. The work of adhesion is the work to part them, or twice the metal's surface energy if that is less. The contact angle follows from it by the Young–Dupré equation.", "method": "r²SCAN+rVV10 with PAW, in the DFT code. The learned potential PET-MAD searched for the face's reconstruction and the film's placing, and DFT relaxed the lowest that it found, with the ceramic's lower half held and the film's outer layers rigid. There is no dipole correction. Each material's crystal, the ceramic's surface energy and the metal's were calculated once beforehand, and aren't among this design's timed runs. The crystals are from the DFT code, and a surface energy whose method isn't given above is from the DFT code.", "check_against_measurements": {"summary": "The work of adhesion was compared with published wetting, mostly read at second hand (Harding 1970, Ogino 1973, Li 1992, Gladkikh 2015, and others). Nearly all is of liquid drops, whose works were divided by 0.78, the median ratio of the liquids' measured tensions to the calculated surface energies. On 46 pairs, changes were 0.73 J/m² off, against 0.84 for predicting none, but changes of substrate alone were no better than predicting none, and Fe, Co and Ni on silica came out about 1 J/m² too low. So the least change is supported only for a change of metal. A single contact angle, fitted to all pairs, does better, at 0.60. Pairs that reacted in the laboratory were left out, though some are allowed here, such as Ti on MgO. The angle was not scored, and the height and the barrier are unchecked. Three pairs that were found later, on Y₂O₃ and BaTiO₃, were missed by 0.4 to 0.6 J/m², and leave those figures nearly as they are. Only 16 of the listed crystals were compared, so the rest are unchecked, as are films of Sb, Bi and compounds.", "properties": {"work of adhesion": {"bar": "missed, with an error in a change of 0.73 J/m² where at most 0.45 was allowed, and 73% of signs right where 80% were needed", "least_change_taken_as_resolved": "0.8 J/m²"}}, "failed": {"a work of adhesion's change between two substrates": "an error in a change of 0.68 J/m², against a bar of 0.45 and 0.60 for predicting no change"}}, "work_of_adhesion_J_per_m2": 0.25, "work_to_part_J_per_m2": 0.25, "work_to_part_before_sides_relax_J_per_m2": 0.25, "work_to_part_by_PET_MAD_J_per_m2": 0.12, "given_back_as_sides_relax_J_per_m2": {"film": 0.0, "ceramic": 0.0}, "contact_angle_degrees": 118, "metal_surface_energy_J_per_m2": 0.47, "ceramic_surface_energy_mean_of_both_faces_J_per_m2": 0.23, "first_layer_above_highest_ceramic_atom_angstrom": 3.58, "first_layer_to_nearest_ceramic_atom": {"Pb–Br": {"least_angstrom": 3.63, "mean_angstrom": 3.96, "film_atoms": 11, "film_atoms_near_the_least": 7, "near_means_within_angstrom": 0.35}, "Pb–La": {"least_angstrom": 5.14, "mean_angstrom": 5.42, "film_atoms": 11, "film_atoms_near_the_least": 8, "near_means_within_angstrom": 0.35}, "Pb–O": {"least_angstrom": 6.51, "mean_angstrom": 6.57, "film_atoms": 11, "film_atoms_near_the_least": 11, "near_means_within_angstrom": 0.35}}, "in_the_top_angstrom_of_a_cell_of_the_bare_face": "1 Br", "area_angstrom2": 120.2, "film_principal_strains": [0.0645, -0.0342], "angle_as_laid_between_film_shortest_in_plane_bond_and_face_shortest_repeat_degrees": 12.5, "k_mesh": [4, 2, 1], "electron_barrier_with_HSE06_edges_eV": 1.26, "ceramic_HSE06_gap_on_its_mesh_eV": 5.19, "barrier_range_over_the_middle_atoms_eV": 0.01, "barrier_definition": "The bulk's HSE06 conduction edge, lined up on the electrostatic potential at the slab's middle atoms, less the slab's r²SCAN+rVV10 Fermi level. The range is the span of those atoms' line-ups. That span is between single sites of a thin, relaxed slab, and isn't the mean's error. In 173 test designs the innermost atoms alone moved the mean by at most about 0.25 eV.", "crystals": ["LaOBr is indexed in P4/nmm, with a = 4.143 Å, c = 7.410 Å, as DFT relaxed it. It started from the Crystallography Open Database's entry 1530049, which PET-MAD relaxed first."], "structure_relaxed_by_PET_MAD": {"cell_angstrom": [[4.143, 4.143, 0.0], [-16.574, 12.43, 0.0], [0.0, 0.0, 36.199]], "elements": ["Br", "Br", "Br", "Br", "Br", "Br", "Br", "La", "La", "La", "La", "La", "La", "La", "O", "O", "O", "O", "O", "O", "O", "O", "O", "O", "O", "O", "O", "O", "La", "La", "La", "La", "La", "La", "La", "Br", "Br", "Br", "Br", "Br", "Br", "Br", "Br", "Br", "Br", "Br", "Br", "Br", "Br", "La", "La", "La", "La", "La", "La", "La", "O", "O", "O", "O", "O", "O", "O", "O", "O", "O", "O", "O", "O", "O", "La", "La", "La", "La", "La", "La", "La", "Br", "Br", "Br", "Br", "Br", "Br", "Br", "Pb", "Pb", "Pb", "Pb", "Pb", "Pb", "Pb", "Pb", "Pb", "Pb", "Pb", "Pb", "Pb", "Pb", "Pb", "Pb", "Pb", "Pb", "Pb", "Pb", "Pb", "Pb", "Pb", "Pb", "Pb", "Pb", "Pb", "Pb", "Pb", "Pb", "Pb", "Pb", "Pb", "Pb", "Pb", "Pb", "Pb", "Pb", "Pb", "Pb", "Pb", "Pb", "Pb", "Pb"], "positions_angstrom": [[-10.36, 12.428, 5.5], [-6.217, 8.285, 5.5], [-10.36, 8.285, 5.5], [-2.073, 4.141, 5.5], [-2.073, 8.285, 5.5], [-14.504, 12.428, 5.5], [2.07, 4.141, 5.5], [-12.432, 14.5, 7.087], [-8.289, 10.357, 7.087], [-12.432, 10.357, 7.087], [-4.145, 6.213, 7.087], [-4.145, 10.357, 7.087], [-0.002, 2.07, 7.087], [-0.002, 6.213, 7.087], [-12.432, 12.429, 8.278], [-8.289, 8.285, 8.278], [-8.289, 12.429, 8.278], [-4.146, 4.142, 8.278], [-4.146, 8.285, 8.278], [4.141, 4.142, 8.278], [-0.002, 4.142, 8.278], [-10.361, 14.5, 8.278], [-6.217, 10.357, 8.278], [-10.361, 10.357, 8.278], [-2.074, 6.214, 8.278], [-6.217, 6.214, 8.278], [2.07, 2.07, 8.278], [-2.074, 2.07, 8.278], [-10.36, 12.429, 9.472], [-6.217, 8.285, 9.472], [-10.36, 8.285, 9.472], [-2.074, 4.142, 9.472], [-2.074, 8.285, 9.472], [-14.504, 12.429, 9.472], [2.07, 4.142, 9.472], [-12.43, 14.502, 10.97], [-8.287, 10.359, 10.97], [-12.43, 10.359, 10.97], [-4.143, 6.215, 10.97], [-8.287, 6.215, 10.97], [0.0, 2.072, 10.97], [-0.0, 6.215, 10.97], [-10.357, 12.428, 13.109], [-6.218, 8.289, 13.104], [-10.359, 8.286, 13.109], [-2.071, 4.143, 13.095], [-2.074, 8.288, 13.096], [-14.498, 12.426, 13.104], [2.075, 4.139, 13.096], [-12.428, 14.5, 14.58], [-8.288, 10.359, 14.589], [-12.427, 10.355, 14.588], [-4.144, 6.216, 14.571], [-4.143, 10.359, 14.58], [0.004, 2.068, 14.571], [0.002, 6.214, 14.565], [-12.426, 12.43, 15.815], [-8.281, 8.285, 15.816], [-8.282, 12.429, 15.822], [-4.14, 4.143, 15.798], [-4.138, 8.286, 15.808], [4.149, 4.143, 15.807], [0.007, 4.143, 15.798], [-10.355, 14.5, 15.815], [-6.209, 10.356, 15.814], [-10.354, 10.356, 15.822], [-2.066, 6.215, 15.797], [-6.21, 6.213, 15.807], [2.076, 2.07, 15.806], [-2.067, 2.068, 15.797], [-10.36, 12.435, 16.992], [-6.208, 8.283, 16.986], [-10.351, 8.282, 16.991], [-2.068, 4.143, 16.96], [-2.068, 8.286, 16.977], [-14.503, 12.434, 16.986], [2.074, 4.145, 16.977], [-12.435, 14.503, 18.642], [-8.28, 10.35, 18.635], [-12.434, 10.361, 18.634], [-4.136, 6.205, 18.624], [-4.136, 10.349, 18.643], [-0.004, 2.073, 18.626], [0.005, 6.215, 18.623], [-0.006, 6.222, 22.127], [-0.773, 2.832, 22.108], [-2.65, 8.835, 22.02], [-3.401, 5.457, 22.105], [-9.45, 7.355, 22.026], [-6.06, 8.09, 22.021], [-12.057, 9.98, 22.117], [-8.681, 10.75, 22.121], [-14.712, 12.597, 22.018], [-11.304, 13.349, 22.015], [-13.966, 16.01, 22.024], [-2.695, 3.53, 24.846], [0.704, 4.26, 24.81], [-5.374, 6.155, 24.752], [-1.966, 6.929, 24.81], [-7.98, 8.77, 24.771], [-4.609, 9.528, 24.715], [-10.625, 11.453, 24.829], [-7.204, 12.176, 24.83], [-13.268, 14.044, 24.712], [-14.03, 10.675, 24.769], [-16.642, 13.281, 24.752], [-1.157, 5.076, 27.838], [-1.911, 1.686, 27.838], [-3.794, 7.713, 27.838], [-4.547, 4.323, 27.838], [-6.431, 10.35, 27.838], [-7.184, 6.959, 27.838], [-9.068, 12.986, 27.838], [-9.821, 9.596, 27.838], [-11.704, 15.623, 27.838], [-12.458, 12.233, 27.838], [-15.094, 14.87, 27.838], [0.224, 6.457, 30.699], [-0.53, 3.067, 30.699], [-2.413, 9.094, 30.699], [-3.166, 5.704, 30.699], [-9.193, 7.587, 30.699], [-5.803, 8.341, 30.699], [-11.83, 10.224, 30.699], [-8.44, 10.977, 30.699], [-14.467, 12.861, 30.699], [-11.076, 13.614, 30.699], [-13.713, 16.251, 30.699]]}, "structure_relaxed_by_DFT": {"cell_angstrom": [[4.143, 4.143, 0.0], [-16.574, 12.43, 0.0], [0.0, 0.0, 36.199]], "elements": ["Br", "Br", "Br", "Br", "Br", "Br", "Br", "La", "La", "La", "La", "La", "La", "La", "O", "O", "O", "O", "O", "O", "O", "O", "O", "O", "O", "O", "O", "O", "La", "La", "La", "La", "La", "La", "La", "Br", "Br", "Br", "Br", "Br", "Br", "Br", "Br", "Br", "Br", "Br", "Br", "Br", "Br", "La", "La", "La", "La", "La", "La", "La", "O", "O", "O", "O", "O", "O", "O", "O", "O", "O", "O", "O", "O", "O", "La", "La", "La", "La", "La", "La", "La", "Br", "Br", "Br", "Br", "Br", "Br", "Br", "Pb", "Pb", "Pb", "Pb", "Pb", "Pb", "Pb", "Pb", "Pb", "Pb", "Pb", "Pb", "Pb", "Pb", "Pb", "Pb", "Pb", "Pb", "Pb", "Pb", "Pb", "Pb", "Pb", "Pb", "Pb", "Pb", "Pb", "Pb", "Pb", "Pb", "Pb", "Pb", "Pb", "Pb", "Pb", "Pb", "Pb", "Pb", "Pb", "Pb", "Pb", "Pb", "Pb", "Pb"], "positions_angstrom": [[-10.36, 12.428, 5.5], [-6.217, 8.285, 5.5], [-10.36, 8.285, 5.5], [-2.073, 4.141, 5.5], [-2.073, 8.285, 5.5], [-14.504, 12.428, 5.5], [2.07, 4.141, 5.5], [-12.432, 14.5, 7.087], [-8.289, 10.357, 7.087], [-12.432, 10.357, 7.087], [-4.145, 6.213, 7.087], [-4.145, 10.357, 7.087], [-0.002, 2.07, 7.087], [-0.002, 6.213, 7.087], [-12.432, 12.429, 8.278], [-8.289, 8.285, 8.278], [-8.289, 12.429, 8.278], [-4.146, 4.142, 8.278], [-4.146, 8.285, 8.278], [4.141, 4.142, 8.278], [-0.002, 4.142, 8.278], [-10.361, 14.5, 8.278], [-6.217, 10.357, 8.278], [-10.361, 10.357, 8.278], [-2.074, 6.214, 8.278], [-6.217, 6.214, 8.278], [2.07, 2.07, 8.278], [-2.074, 2.07, 8.278], [-10.36, 12.429, 9.472], [-6.217, 8.285, 9.472], [-10.36, 8.285, 9.472], [-2.074, 4.142, 9.472], [-2.074, 8.285, 9.472], [-14.504, 12.429, 9.472], [2.07, 4.142, 9.472], [-12.43, 14.502, 10.97], [-8.287, 10.359, 10.97], [-12.43, 10.359, 10.97], [-4.143, 6.215, 10.97], [-8.287, 6.215, 10.97], [0.0, 2.072, 10.97], [0.0, 6.215, 10.97], [-10.358, 12.43, 13.018], [-6.215, 8.287, 13.018], [-10.358, 8.287, 13.018], [-2.072, 4.144, 13.018], [-2.072, 8.287, 13.018], [-14.502, 12.43, 13.017], [2.072, 4.144, 13.018], [-12.43, 14.502, 14.512], [-8.286, 10.358, 14.513], [-12.43, 10.359, 14.512], [-4.144, 6.216, 14.513], [-4.143, 10.358, 14.513], [0.0, 2.072, 14.512], [-0.0, 6.215, 14.513], [-12.43, 12.431, 15.706], [-8.286, 8.286, 15.708], [-8.287, 12.43, 15.707], [-4.144, 4.144, 15.708], [-4.144, 8.287, 15.708], [4.144, 4.143, 15.707], [0.0, 4.143, 15.707], [-10.359, 14.502, 15.707], [-6.215, 10.358, 15.708], [-10.358, 10.359, 15.707], [-2.072, 6.216, 15.708], [-6.216, 6.215, 15.709], [2.072, 2.072, 15.707], [-2.071, 2.072, 15.707], [-10.36, 12.432, 16.897], [-6.215, 8.287, 16.902], [-10.358, 8.286, 16.898], [-2.071, 4.143, 16.897], [-2.073, 8.288, 16.9], [-14.503, 12.431, 16.899], [2.074, 4.142, 16.899], [-12.432, 14.502, 18.476], [-8.285, 10.358, 18.464], [-12.432, 10.361, 18.462], [-4.146, 6.217, 18.47], [-4.145, 10.357, 18.477], [0.003, 2.069, 18.471], [0.001, 6.216, 18.46], [-0.032, 6.216, 22.087], [-0.82, 2.856, 22.066], [-2.638, 8.815, 22.036], [-3.388, 5.426, 22.066], [-9.486, 7.377, 22.05], [-6.066, 8.101, 22.036], [-12.065, 9.963, 22.081], [-8.715, 10.755, 22.081], [-14.708, 12.599, 22.041], [-11.295, 13.329, 22.051], [-13.997, 16.03, 22.033], [-2.694, 3.538, 24.761], [0.701, 4.277, 24.734], [-5.344, 6.169, 24.691], [-1.953, 6.933, 24.737], [-7.966, 8.796, 24.711], [-4.584, 9.552, 24.675], [-10.61, 11.452, 24.755], [-7.21, 12.195, 24.753], [-13.251, 14.077, 24.677], [-14.006, 10.693, 24.716], [-16.636, 13.316, 24.689], [-1.156, 5.069, 27.617], [-1.909, 1.679, 27.617], [-3.792, 7.706, 27.617], [-4.546, 4.316, 27.617], [-6.429, 10.342, 27.617], [-7.182, 6.952, 27.617], [-9.066, 12.979, 27.617], [-9.819, 9.589, 27.617], [-11.702, 15.616, 27.617], [-12.456, 12.226, 27.617], [-15.092, 14.862, 27.617], [0.226, 6.45, 30.477], [-0.528, 3.06, 30.477], [-2.411, 9.087, 30.477], [-3.164, 5.697, 30.477], [-9.191, 7.58, 30.477], [-5.801, 8.333, 30.477], [-11.828, 10.217, 30.477], [-8.438, 10.97, 30.477], [-14.465, 12.854, 30.477], [-11.075, 13.607, 30.477], [-13.711, 16.244, 30.477]]}, "run_times": ["search of a film's placings with PET-MAD (128 atoms): 57 s on 16 vCPUs (AMD EPYC).", "r²SCAN+rVV10 relaxation of a slab, 5 runs (44 to 128 atoms): 57 to 626 s each on 16 vCPUs (Intel Xeon).", "r²SCAN+rVV10 relaxation of a joined cell (128 atoms): 517 s on 32 vCPUs (Intel Xeon).", "r²SCAN+rVV10 relaxation of a bare slab, 2 runs (84 atoms): 222 to 259 s each on 16 vCPUs (Intel Xeon).", "r²SCAN+rVV10 relaxation of a bare film in the DFT code, 2 runs (44 atoms): 94 to 472 s each on 16 vCPUs (AMD EPYC, Intel Xeon).", "r²SCAN+rVV10 single point of a crystal (6 atoms): 7 s on 16 vCPUs (AMD EPYC).", "HSE06 single point of a crystal (6 atoms): 12 s on 16 vCPUs (AMD EPYC).", "r²SCAN+rVV10 single point of a joined cell (128 atoms): 238 s on 32 vCPUs (Intel Xeon)."]}